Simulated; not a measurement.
{"title": "A matched pair for the selective deposition of Co: Co(iPr-amd)₂, with BuSH as the inhibitor, on TiN(100) and on Si₃N₄", "precursor": "Co(iPr-amd)₂ [bis(N,N'-diisopropylacetamidinato)cobalt]", "inhibitor": "BuSH [butanethiol]", "co-reactant": "H₂ [hydrogen]", "series": ["Selective deposition: each precursor, after BuSH [butanethiol], on two surfaces. The first is bare TiN(100), and the second is amorphous Si₃N₄ with 4.3 NH₂ and 4.3 NH per nm²"], "method": "Plane-wave PAW DFT, on periodic slabs. Learned potentials quenched any glass and proposed the poses and paths, and r²SCAN+rVV10 refined the lowest, so it gives the structures, bond lengths and charges. The other functionals' energies are single points on those structures, with hybrids only where the slab has a gap. A lower pose or path may exist, and only a few sorts of first reaction were searched. On a layer those were up to three sorts at what is left of the surface, and one attack on the inhibitor.", "known_errors": "Such calculations failed our test of whether they predict a measured selectivity. A kinetic rule, which we fixed beforehand, turned their energies into a call of growth on one surface, on the other, or with no selectivity. It was right for 22 of 50 published cases (44%), where always saying “no selectivity” is right for 25. Of the 25 selective cases it got 6 and had 3 backwards, and it called 9 of the other 25 selective. Where all the functionals agreed it was right for 19 of 38. On 24 further cases it got 11, as does that same guess. This tests the slabs, the energies and that rule together, and says nothing of any one energy's accuracy. The simpler comparisons of rates that are given here weren't tested themselves, and neither they nor the methods' agreement should be read as a forecast of whether or where a film grows. Each surface is one small, ideal patch, which is taken to stay as it is. A rate is that of the most reactive site that was found, however scarce, so a face with few such sites can seem as reactive as one with many. Steps, grain boundaries, dirt, later reactions, the precursor's decomposition in the gas and the growth of nuclei are left out, so a ratio of first steps' rates isn't a film's selectivity. This method's transition states missed our check against measurements: r²SCAN+rVV10 put 18 of 19, mostly of small molecules on silicon and metals, lower against the gas than experiments do, and was off by 0.38 eV on average (76% of their mean size, or 3.7 decades in a rate at 250 °C), and rev-vdW-DF2 by 0.30 eV (59%). A second check judged r²SCAN+rVV10's mean errors by pass marks that we fixed beforehand. Its measurements are mostly of small molecules, and its desorptions mostly of weakly bound ones, near 200 K. The 55 free-energy barriers to desorption from metals were 22% off, mostly too high, which passes, but is no better than guessing one value for all (rev-vdW-DF2 was 30% off, mostly too low, and misses). Without Au and Ag r²SCAN+rVV10's error is 32%, which would miss. The 31 on bare oxides and graphite were 18% off, which passes (rev-vdW-DF2 was 29% off, and misses). The 20 prefactors of desorption were 1.5 decades off, mostly too high, which only just passes, but is no better than guessing one value for all. The 16 free-energy barriers to a first reaction on metals were 26% off, mostly too low, which misses (rev-vdW-DF2 was 26% off, mostly too low, and misses). The 14 free-energy barriers to a layer's decomposition on metals were 51% off, mostly too high, which misses, and is no better than guessing one value for all (rev-vdW-DF2 was 50% off, and misses). The worst was four times too high, in a perfect layer that left its fragments no free site, and 3 more layers gave no value. The 10 chances that a precursor reacts at a collision were 4.2 decades off, too high in 8, which misses, and is no better than guessing one value for all (rev-vdW-DF2 was 4.0 decades off, too high in 8, and misses). About half of those references are our estimates from the dose that saturates a face, whereas the calculation is for its best site. The 12 chances that H₂ or CH₄ reacts at a collision with a metal were 1.6 decades off, too high in 12, which passes (rev-vdW-DF2 was 1.0 decades off, too high in 10, and passes). The 43 full layers' densities were 27% off, which misses. On metals the outcome was right for 42 of 43 molecules that react on heating, and 18 of 27 that leave whole, which misses. Another 5 of its slowest cases hadn't ended. No rate was checked for a precursor of Mo, Ru or Hf, on a native oxide, or for any precursor on a layer. The Si₃N₄ slab isn't in its lowest form. The values here count from the slab as it was prepared, unless they say otherwise.", "definitions": "Energies are electronic ones, in eV, with no zero-point term. A binding energy, a top and a reaction energy count from the surface and the molecule apart, and are negative where they lie lower. A reaction's top is its highest saddle, or what stands in for one, and its products may lie higher still. Its barrier is that top above the whole molecule's bound state, as it's given. No barrier was searched between that state and the gas or a path's start, so the desorption barrier is taken as the binding's size. A reaction's values are those of the site where its path was followed, and its product may lie lower at another. A table of the fastest reaction's rates takes each method's own fastest at each temperature. But on a layer each reaction's way in from the gas was followed too, and gives the top where it's the harder step. A layer's loss counts from the intact layer, with any co-reactant apart. It's that of one of the better-held molecules, so a weaker one may go sooner, and the last ones later. A method that has no value for it is given r²SCAN+rVV10's in the fates. Those and the uptakes are a freshly dosed layer's, before any co-reactant. A star marks what is bound to the surface, and ·H a molecule or ligand that has taken up a hydrogen.", "rates": {"about": "Rates are by transition-state theory, from each named method's energies on r²SCAN+rVV10's structures, with a value for each temperature. The spread is the range of the methods' logarithms. rev-vdW-DF2 and optB88-vdW are close kin, so their agreement shows little. Gases are ideal, with their translation, rigid rotation, symmetry number and spin. Calculated vibrations are r²SCAN+rVV10's harmonic ones, of the whole molecule and of the surface's light atoms that it engages. A small imaginary one counts as real, and any under 50 cm⁻¹ is raised to that. Estimated vibrations come from a rule of ours, which turns a gas's rigid motions into soft vibrations and is fitted to calculated ones, so their prefactors are only typical ones. On 919 calculated states, most of them outside that fit, it misses the free energy's thermal part by 12% on average (about 13-fold in a rate at 280 °C), and by far more with bulky ligands, so it's shifted to match a like calculated state where there is one. For a bulky precursor that is bonded or reacting on an insulator's layer, that shift instead comes from fits of ours to how tightly its structure is held, made on about 4,000 calculated states. With each face left out in turn, they miss those states' thermal part by 5% on average (about threefold in a rate at 250 °C). They're less sure in the most crowded states, and at a top that is no saddle. On a conductor's layer the same fits are used, and are less sure, since they were made on insulators. They're corrected there by half of their mean miss on the clean face, for that precursor or else for others. Every site is taken to cover 0.2 nm², to match the calculated one, to ignore its neighbours and to trap each molecule that strikes it while it's empty. Desorption follows from that by detailed balance. “At once” marks a constant over kT/h, about 10¹³ s⁻¹, where this theory fails and no spread is given. A reaction's rate is how fast an unreacted site is converted for good, if that were its only reaction. A product can fall back until its by-product leaves, or until a further step uses it up, which is assumed to take a second. Only the time that a site spends unreacted is counted, so a rate can exceed that step's. A layer's group that leaves as a molecule counts as lost only once it's in the gas. An H atom that splits off an arriving molecule on a metal is assumed not to return. The rate includes the wait for a molecule, so it can't exceed the collisions, and methods that all reach that limit may still differ on the barrier. Tunnelling, other conformers and a weakly bound molecule's free gliding are left out, so the spread isn't the whole error. These are single steps on an ideal face, and not rates of growth.", "celsius": [150, 250, 350], "pressures_Pa": {"precursor": 10, "inhibitor": 100, "co-reactant": 100}}, "surfaces": {"TiN(100)": {"is": "bare TiN(100)", "work_function_eV": {"r²SCAN+rVV10": 2.78}}, "Si₃N₄": {"is": "amorphous Si₃N₄ with 4.3 NH₂ and 4.3 NH per nm²", "note": "This is one patch of 1.2 nm² of one glass, whose sites differ from each other and from other patches'. Its top has tetrahedra that share an edge, which may be unusually reactive.", "slab's_band_edges_from_the_vacuum_eV": {"r²SCAN+rVV10": {"highest_filled": -4.53, "lowest_empty": -0.76}, "HSE06-D3(BJ)": {"highest_filled": -5.15, "lowest_empty": -0.75}}}}, "precursor_on_the_clean_surfaces": {"TiN(100)": {"cell": "1.78 nm², 160 atoms before the gas, 3×3 k-points and 510 eV", "doubts": ["Some of these results are doubtful; see the notes after them."], "whole_molecule": {"held_by": "1 bond between its Co and the face's N and 2 bonds between its N and the face's Ti", "shortest_distances_Å": {"its Co to the face's N": 1.92, "its N to the face's Ti": 2.19}, "its_most_stretched_bond": "Co–N, by 33%", "bader_charge_of_the_bound_molecule_e": -0.57, "binding_energy_eV": {"r²SCAN+rVV10": -2.99, "rev-vdW-DF2": -2.87, "optB88-vdW": -3.27, "spread": "0.40 eV (13%)"}, "vibrations": "calculated", "desorption": {"log10_prefactor_per_second_at_250_C": 23.5, "log10_rate_constant_per_second": {"r²SCAN+rVV10": [-11.2, -4.5, 0.0], "rev-vdW-DF2": [-9.7, -3.3, 1.0], "optB88-vdW": [-14.5, -7.2, -2.3], "spread": [4.8, 3.9, 3.3]}}}, "fastest_reaction_by_r²SCAN+rVV10_at_250_C": {"equation": "Co(iPr-amd)₂ → C₁₆H₃₃CoN₄* + H*, by C–H scission, with the H going to the face's N", "doubts": ["Some of these results are doubtful; see the notes after them."], "sort": "scission of one of its C–H bonds at the face's N", "lengths_at_its_top_Å": {"C–H, parting": 1.53, "H–N, forming": 1.21}, "reaction_energy_eV": {"r²SCAN+rVV10": -1.68, "rev-vdW-DF2": -1.78, "optB88-vdW": -2.1, "spread": "0.42 eV (25%)"}, "vibrations": "calculated", "log10_prefactor_per_second_at_250_C": 11.4, "notes_on_the_results": {"doubts": ["By r²SCAN+rVV10 at 250 °C its product mostly falls back, so its rate rests on the assumed further step, and would be higher if that is quicker."]}}, "notes_on_the_results": {"doubts": ["The bound molecule has a bond far longer than in the gas (Co–N, by 33%), so it's only loosely called whole."]}}, "Si₃N₄": {"cell": "2.33 nm², 210 atoms before the gas, 1×1 k-points and 510 eV", "whole_molecule": {"held_by": "1 hydrogen bond between its N and the face's H", "shortest_distances_Å": {"its N to the face's H": 2.15}, "bader_charge_of_the_bound_molecule_e": -0.01, "binding_energy_eV": {"r²SCAN+rVV10": -1.25, "rev-vdW-DF2": -1.12, "optB88-vdW": -1.53, "HSE06-D3(BJ)": -1.39, "ωB97M-V": -1.4, "spread": "0.41 eV (33%)"}, "vibrations": "calculated", "desorption": {"log10_prefactor_per_second_at_250_C": 19.3, "log10_rate_constant_per_second": {"r²SCAN+rVV10": [5.7, 8.3, 10.1], "rev-vdW-DF2": [7.3, 9.6, 11.1], "optB88-vdW": [5.6, 7.8], "HSE06-D3(BJ)": [4.0, 7.0, 8.9], "ωB97M-V": [3.9, 6.9, 8.9]}}}, "fastest_reaction_by_r²SCAN+rVV10_at_250_C": {"equation": "N–H* + Co(iPr-amd)₂ → N–Co(iPr-amd)* + HiPr-amd", "sort": "exchange of its iPr-amd with the face's N–H", "lengths_at_its_top_Å": {"N–H, parting": 1.3, "H–N, forming": 1.33, "Co–N, forming": 2.0}, "the_same_with_the_product_settled_to_a_lower_form_which_the_rates_do_not_use_eV": {"rev-vdW-DF2": -0.17, "optB88-vdW": -0.33, "HSE06-D3(BJ)": -0.43, "ωB97M-V": -0.3}, "desorption_barrier_of_the_by_product_eV": {"r²SCAN+rVV10": 1.07, "rev-vdW-DF2": 0.95, "optB88-vdW": 1.25, "HSE06-D3(BJ)": 0.99, "ωB97M-V": 1.14, "spread": "0.30 eV (28%)"}, "vibrations": "calculated", "log10_prefactor_per_second_at_250_C": 10.0}}}, "inhibitor_on_the_clean_surfaces": {"TiN(100)": {"cell": "1.16 nm², 104 atoms before the gas, 3×3 k-points and 510 eV", "whole_molecule": {"held_by": "1 bond between its S and the face's Ti", "shortest_distances_Å": {"its S to the face's Ti": 2.68}, "bader_charge_of_the_bound_molecule_e": -0.04, "binding_energy_eV": {"r²SCAN+rVV10": -1.06, "rev-vdW-DF2": -0.93, "optB88-vdW": -1.07, "spread": "0.14 eV (13%)"}, "vibrations": "calculated", "desorption": {"log10_prefactor_per_second_at_250_C": 17.6, "log10_rate_constant_per_second": {"r²SCAN+rVV10": [6.0, 8.3, 9.8], "rev-vdW-DF2": [7.6, 9.6, 10.8], "optB88-vdW": [5.9, 8.2, 9.7], "spread": [1.4, 1.1]}}}, "fastest_reaction_by_r²SCAN+rVV10_at_250_C": {"equation": "BuSH → SBu* + H*, by S–H scission, with the H going to the face's N", "doubts": ["Some of these results are doubtful; see the notes after them."], "sort": "scission of its S–H bond at the face's N", "lengths_at_its_top_Å": {"S–H, parting": 1.55, "H–N, forming": 1.45}, "vibrations": "calculated and estimated", "log10_prefactor_per_second_at_250_C": 13.4, "notes_on_the_results": {"doubts": ["By r²SCAN+rVV10 at 250 °C its H could return within a second, so its rate holds only if that H is carried off."]}}, "other_reactions": [{"equation": "BuSH → SBu* + H*, by S–H scission, on the face's metal atoms"}, {"equation": "BuSH → SH* + C₄H₉*"}]}, "Si₃N₄": {"cell": "1.16 nm², 105 atoms before the gas, 1×1 k-points and 510 eV", "whole_molecule": {"held_by": "1 hydrogen bond between its H and the face's N and 1 hydrogen bond between its S and the face's H", "shortest_distances_Å": {"its H to the face's N": 2.03, "its S to the face's H": 2.5}, "bader_charge_of_the_bound_molecule_e": -0.04, "binding_energy_eV": {"r²SCAN+rVV10": -0.77, "rev-vdW-DF2": -0.71, "optB88-vdW": -0.87, "ωB97M-V": -0.77}, "vibrations": "calculated", "desorption": {"log10_prefactor_per_second_at_250_C": 17.4, "log10_rate_constant_per_second": {"r²SCAN+rVV10": [9.4, 10.9, 11.9], "rev-vdW-DF2": [10.1, 11.5, 12.4], "optB88-vdW": [8.2, 9.9, 11.1], "HSE06-D3(BJ)": [8.0, 9.8, 11.0], "ωB97M-V": [9.4, 10.9, 11.9], "spread": [2.1, 1.4]}}}, "fastest_reaction_by_r²SCAN+rVV10_at_250_C": {"equation": "NH₂* + BuSH → SBu* + NH₃", "sort": "condensation of its S–H with the face's N–H group", "lengths_at_its_top_Å": {"S–H, parting": 2.42, "H–N, forming": 1.02, "Si–S, forming": 2.84}, "reaction_energy_with_the_by_product_in_the_gas_eV": {"r²SCAN+rVV10": -0.19, "rev-vdW-DF2": -0.22, "optB88-vdW": -0.29, "HSE06-D3(BJ)": -0.34, "ωB97M-V": -0.2, "spread": "0.15 eV (79%)"}, "the_same_with_the_product_settled_to_a_lower_form_which_the_rates_do_not_use_eV": {"r²SCAN+rVV10": -0.32, "rev-vdW-DF2": -0.33, "optB88-vdW": -0.42, "HSE06-D3(BJ)": -0.46, "ωB97M-V": -0.36, "spread": "0.14 eV (44%)"}, "desorption_barrier_of_the_by_product_eV": {"r²SCAN+rVV10": 0.54, "rev-vdW-DF2": 0.51, "optB88-vdW": 0.57, "HSE06-D3(BJ)": 0.56, "ωB97M-V": 0.55, "spread": "0.06 eV (11%)"}, "vibrations": "calculated", "log10_prefactor_per_second_at_250_C": 11.6}, "other_reactions": [{"equation": "BuSH → SBu* + H*, by S–H scission, opening one of the face's Si–N bonds", "notes_on_the_results": {"doubts": ["At 250 °C its product mostly falls back."]}}]}}, "inhibitor_layers": {"TiN(100)": {"form": "a layer of C₄H₉S from BuSH, held by S–Ti bonds (BuSH → C₄H₉S* + ½ H₂)", "doubts": ["Some of these results are doubtful; see the notes after them."], "molecules_in_the_cell": 10, "molecules_per_nm2": 5.6, "height_Å": 7.6, "bonds_to_the_face": {"S–Ti": {"for_each_molecule": 1.8, "mean_Å": 2.59}}, "share_of_the_face_hidden_from_above": 1.0, "widest_opening_from_above_Å": 0.1, "widest_opening_with_one_missing_Å": 0.3, "energy_of_adding_the_first_eV": {"r²SCAN+rVV10": -1.57, "rev-vdW-DF2": -1.33, "optB88-vdW": -1.49, "spread": "0.24 eV (15%)"}, "loss_by_heat": {"equation": "C₄H₉S* → C₄H₉* + S*", "doubts": ["Like thiolates on this face pass their alkyl to a neighbour's S, over far lower tops. No such path was calculated here, so the layer may go sooner than this.", "Some of these results are doubtful; see the notes after them."], "reaction_energy_eV": {"r²SCAN+rVV10": 2.25, "rev-vdW-DF2": 2.47, "optB88-vdW": 2.38, "spread": "0.22 eV (10%)"}, "vibrations": "calculated and estimated", "notes_on_the_results": {"doubts": ["By r²SCAN+rVV10 at 250 °C its product mostly falls back, so its rate of crossing is an upper limit on its decomposing by this path.", "A stretch of its way has no located saddle, and a higher one may lie there.", "In C₄H₉S* → C₄H₉* + S* nothing was followed to the gas. Its products lie where the path ended, which may be far above their lowest places. So the molecule may decompose nearly as fast as it crosses that top.", "The layer is crowded, in that its weakest molecule gains up to 0.6 eV less than a lone one in r²SCAN+rVV10. Any one molecule's loss can relieve that, so a fast loss may only thin the layer."]}}, "loss_by_H₂": {"equation": "C₄H₉S* + H₂ → BuSH + H* (one of its paths)", "doubts": ["Some of these results are doubtful; see the notes after them."], "vibrations": "calculated", "notes_on_the_results": {"doubts": ["A stretch of its way has no located saddle, and a higher one may lie there.", "This is of H₂'s binding. No bound state of the whole molecule was found.", "The layer is crowded, in that its weakest molecule gains up to 0.6 eV less than a lone one in r²SCAN+rVV10. Any one molecule's loss can relieve that, so a fast loss may only thin the layer."]}}, "notes_on_the_results": {"doubts": ["The program warned of the cell with 8 molecules (density in vacuum).", "The program warned of the cell with 10 molecules (density in vacuum).", "The program warned of the cell with 11 molecules (density in vacuum)."]}}, "Si₃N₄": {"height_Å": 4.0, "bonds_to_the_face": {"S–Si": {"for_each_molecule": 1.0, "mean_Å": 2.16}}, "share_of_the_face_hidden_from_above": 0.75, "widest_opening_with_one_missing_Å": 5.9, "face's_protons_left_in_the_cell": {"N–H": 9}, "energy_of_adding_the_first_eV": {"r²SCAN+rVV10": -0.42, "rev-vdW-DF2": -0.42, "optB88-vdW": -0.54, "HSE06-D3(BJ)": -0.61, "ωB97M-V": -0.45, "spread": "0.19 eV (45%)"}, "notes_on_the_results": {"doubts": ["By r²SCAN+rVV10 this form wouldn't be taken up in 100 s at 100 Pa and then stay for a second, between 100 and 300 °C, so the layer may not form."]}}}, "precursor_on_a_full_layer": {"TiN(100)": {"cell": "1.78 nm², with 300 atoms in the slab and its layer, 2×2 k-points and a cutoff of 510 eV", "whole_molecule": {"held_by": "no bond or hydrogen bond, going by distances", "shortest_distances_Å": {"its H to an inhibitor's C": 2.73}, "height_of_its_Co_above_the_undisturbed_layer's_highest_heavy_atom_Å": 4.8, "bader_charge_of_the_bound_molecule_e": 0.01, "binding_energy_eV": {"r²SCAN+rVV10": -0.65, "rev-vdW-DF2": -0.6, "optB88-vdW": -0.93, "spread": "0.33 eV (51%)"}, "vibrations": "estimated", "desorption": {"log10_rate_constant_per_second": {"r²SCAN+rVV10": ["at once", "at once", "at once"], "rev-vdW-DF2": ["at once", "at once", "at once"], "optB88-vdW": [10.8, 12.7, "at once"]}}}, "notes_on_the_results": {"doubts": ["The search met a form of the layer that lies 0.61 eV below the one that it was given, and its energies count from that."]}}, "Si₃N₄": "It wasn't calculated, since this layer isn't shown to stay at any of these temperatures, by any of the methods."}, "precursor_on_a_layer_with_one_molecule_missing": {"TiN(100)": {"cell": "1.78 nm², with 286 atoms in the slab and its layer, 2×2 k-points and a cutoff of 510 eV", "whole_molecule": {"held_by": "no bond or hydrogen bond, going by distances", "shortest_distances_Å": {"its N to an inhibitor's H": 2.52}, "height_of_its_Co_above_the_undisturbed_layer's_highest_heavy_atom_Å": 3.3, "bader_charge_of_the_bound_molecule_e": 0.01, "binding_energy_eV": {"r²SCAN+rVV10": -0.78, "rev-vdW-DF2": -0.68, "optB88-vdW": -1.11, "spread": "0.43 eV (55%)"}, "vibrations": "estimated", "desorption": {"log10_rate_constant_per_second": {"r²SCAN+rVV10": [12.6, "at once", "at once"], "rev-vdW-DF2": ["at once", "at once", "at once"], "optB88-vdW": [8.7, 11.0, 12.5]}}}, "notes_on_the_results": {"doubts": ["The search met a form of the layer that lies 0.19 eV below the one that it was given, and its energies count from that."]}}, "Si₃N₄": "It wasn't calculated, since this layer isn't shown to stay at any of these temperatures, by any of the methods."}, "comparison": {"about": "These are calculated steps on ideal slabs, and no forecast of whether or where a film grows, even where the methods agree. A rule that we built on such steps called 22 of 50 published cases of selective deposition rightly (44%), where always saying “no selectivity” gets 25. What follows comes from the same states as the rates above. The precursor's uptake is how often an empty site gains it for at least a second. Where the bound molecule stays that long, every collision is assumed to count, less any that a calculated saddle before that state turns back. Otherwise it's the collisions times the chance of its likeliest reaction that leaves its central atom there. It has a range where a product can fall back or carry that atom off, or where the whole molecule, if it ignored its neighbours, would fill most sites but leaves within a second, as the further step that uses that state up takes a second or no time. Where r²SCAN+rVV10 has a by-product leave within that second, its calculated exit is the further step, and gives no range. By our own criterion the inhibitor stays where a lone molecule takes the layer's form within 100 s at 100 Pa, and then can't return to the gas within a second. A form that loses an H to a metal, or an acidic one to a bare metallic nitride's N or a metal's adsorbed O (whose hop to the metal is assumed), stays instead unless it's over 0.2 eV uphill in free energy, with that H adsorbed or gone as H₂ at 0.1 Pa, and always where we lack the H's energy. The layer is then taken to be complete, unless heat removes one of its molecules, or takes one over the top of a scission on a metal (other than a β hydrogen's), within a second, which may only thin it, and the precursor then has no rate. Nor has it where a form that wouldn't last crosses such a top, or loses one of two fragments other than H, sooner than it returns to the gas. Otherwise, where no form stays the surface is taken to be clean, though a few molecules may still break there, and where only another form does, whose layer wasn't calculated, the precursor has no rate. A layer is full by our own cut-off on what a further molecule gains, and a missing molecule's site is as it was before the inhibitor came. Further bonds, cross-links and reactions of a molecule's leftover ligands are left out, and only a few sorts of loss were searched. A form that has given off a by-product is assumed not to return, though on a hydroxylated oxide it might, by taking a neighbouring OH's proton.", "the_inhibitor's_fate": {"TiN(100)": {"note": "These leave out a possible way of decomposing, which wasn't searched.", "r²SCAN+rVV10": ["stays", "stays", "stays"], "rev-vdW-DF2": ["stays", "stays", "stays"], "optB88-vdW": ["stays", "stays", "stays"]}, "Si₃N₄": {"r²SCAN+rVV10": ["reacts too slowly to stay", "reacts too slowly to stay", "reacts too slowly to stay"], "rev-vdW-DF2": ["reacts too slowly to stay", "reacts too slowly to stay", "reacts too slowly to stay"], "optB88-vdW": ["reacts too slowly to stay", "reacts too slowly to stay", "reacts too slowly to stay"], "HSE06-D3(BJ)": ["reacts too slowly to stay", "reacts too slowly to stay", "reacts too slowly to stay"], "ωB97M-V": ["reacts too slowly to stay", "reacts too slowly to stay", "reacts too slowly to stay"]}}, "log10_of_the_precursor's_uptake_on_TiN(100)_over_that_on_Si₃N₄": {"without the inhibitor": {"rev-vdW-DF2": [3.4, "-6.7 to 4.3"], "optB88-vdW": [0.8, 1.1]}}, "at_250_C": {"the inhibitor": "By r²SCAN+rVV10, on TiN(100) the inhibitor stays, and on Si₃N₄ it reacts too slowly to stay. On TiN(100) the layer's form lasts only if the H that it loses is carried off. On TiN(100) the layer may decompose far sooner than calculated, by a scission that wasn't searched. On Si₃N₄ the inhibitor would react in about 10^4.7 s, so a longer dose or a slightly lower barrier would leave some of it.", "without the inhibitor": "By r²SCAN+rVV10, on TiN(100) the precursor binds by 3.0 eV and stays, and is assumed to be taken up at every collision, which is an upper limit, as any barrier on its way in is left out. On TiN(100) its bound state already has a bond far longer than in the gas, and so is partly reacted. On Si₃N₄ the precursor is taken up by reacting (N–H* + Co(iPr-amd)₂ → N–Co(iPr-amd)* + HiPr-amd), at about 10^3 s⁻¹. On Si₃N₄ part of that reaction's way has no calculated top, so the rate may be too high. Its calculated uptake is at least tenfold faster on TiN(100) by all 3 methods. It's over 1 s⁻¹ on both by all 3 methods."}}, "run_times": {"about": "Measured hours of all the calculations that this pair draws on, most of which other records share. A card is a GPU.", "programs": ["dft", "dft", "PET-MAD-S 1.6.0", "dft-python", "simple-dftd3 1.7"], "r²SCAN+rVV10": {"core_hours": 8552.49}, "rev-vdW-DF2": {"core_hours": 223.07}, "optB88-vdW": {"core_hours": 264.83}, "HSE06-D3(BJ)": {"core_hours": 82.52, "card_hours": 0.07}, "ωB97M-V": {"core_hours": 282.43, "card_hours": 0.14}, "searches, and other runs": {"core_hours": 1264.98, "card_hours": 0.24}}}